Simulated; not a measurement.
{"material": "amorphous Si₇₂Ca₁₆P₆Ti₆ oxide", "family": "silicate glasses and oxynitrides", "design": {"base": "Si", "second": "Ti", "second_percent": 6, "third": "P", "third_percent": 6, "fourth": "Ca", "fourth_percent": 16, "nitrogen": 0}, "nominal_atomic_percent": {"Ca": 5.57, "O": 65.16, "P": 2.09, "Si": 25.09, "Ti": 2.09}, "method": "One cell of this glass, which learned potentials quenched from the melt and DFT then relaxed. One cell's values scatter about the glass's. Springs kept the hot anions from pairing. So fast a quench leaves more disorder than a real glass has, and the composition may really crystallise or unmix. VASP then calculated the cells in r²SCAN+rVV10 at one k-point, without spin. A cell counts as relaxed if no force is over 0.15 eV/Å. A learned potential proposes how the ions follow a strain or a field, and directions in which it slides are pinned. That can leave one cell's modulus a fifth too high. The moduli are Voigt's averages, an upper bound. Neighbours are counted within 1.32 times the cation's usual distance to its three nearest anions, and their means are over the cations. The mean bond length averages each kind of bond's median. The formation energy is from the elements' crystals and molecules, whose runs had their own cutoff and k-meshes, with no correction. The electrons' responses are plain r²SCAN's. The spectrum is of independent electrons on a finer mesh, with the empty bands raised by HSE06's shift. Tauc's line is fitted where α is 30,000 to 200,000 per cm, and no gap is given where it ends well below the cells' lowest transitions. The index is at 633 nm, from ε∞ in a finite field, with that spectrum's dispersion.", "check_against_measurements": {"summary": "Against measurements on dense films and bulk glasses of oxides and oxynitrides, this method's mean error, and its root-mean-square error in a change, were: density 1% low and 5% (45 cases); Young's modulus 18% low and 21% (29 cases); index 1% high and 3% (34 cases); dielectric constant κ 3% low and 37% (76 cases); Tauc gap 13% low and 23% (31 cases, and 1 with no value). Over amorphous materials of all sorts, they were 1% high and 2% for 50 bond lengths, and 1% high and 13% for 53 coordination numbers. No formation energy or thermal conductivity was compared.", "properties": {"density": {"bar": "met", "least_change_taken_as_resolved": "12%"}, "Young's modulus": {"bar": "missed, with an error in a change of 21% (23% among films), against a bar of 11% and 64% for predicting no change", "least_change_taken_as_resolved": "26%"}, "refractive index": {"bar": "missed, with an error in a change of 4.1% among films, against a bar of 3.5% and 19% for predicting no change", "least_change_taken_as_resolved": "7%"}, "dielectric constant κ": {"bar": "missed, with an error in a change of 37% (45% among films), against a bar of 15% and 90% for predicting no change", "least_change_taken_as_resolved": "57%"}, "Tauc gap": {"bar": "missed, with an error in a change of 23%, against a bar of 9% and 39% for predicting no change", "least_change_taken_as_resolved": "26%"}, "mean bond length": {"bar": "missed, with an error in a change of 2.7% among films, against a bar of 2% and 22% for predicting no change", "least_change_taken_as_resolved": "4%"}, "mean coordination number": {"bar": "missed, with an error in a change of 13% (15% among films), against a bar of 10% and 69% for predicting no change", "least_change_taken_as_resolved": "17%"}}}, "atoms_in_the_cell": {"Ca": 6, "O": 65, "P": 2, "Si": 25, "Ti": 2}, "density_g_per_cm3": 2.443, "youngs_modulus_gpa": 52.472, "mean_coordination": 4.343, "mean_bond_length_angstrom": 1.813, "formation_energy_ev_per_atom": -2.997, "static_dielectric_constant": 5.507, "refractive_index": 1.542, "bulk_modulus_gpa": 35.842, "shear_modulus_gpa": 20.888, "electronic_dielectric_constant": 2.345, "hse06_gap_between_levels_at_gamma_ev": 5.48, "failures": [], "structure_from_the_learned_potential": {"cubic_cell_side_angstrom": 11.328, "positions_angstrom": {"Ca": [[8.285, 1.839, 0.342], [4.074, 1.39, 10.815], [4.698, 9.745, 1.47], [2.117, 11.094, 8.193], [0.516, 2.125, 10.601], [5.63, 8.667, 7.124]], "O": [[4.39, 0.586, 1.536], [5.578, 5.31, 9.674], [4.608, 7.599, 2.773], [2.706, 1.907, 6.313], [2.52, 10.712, 5.871], [6.526, 5.07, 6.018], [7.798, 3.768, 8.336], [1.489, 8.236, 5.903], [6.81, 7.289, 11.248], [0.09, 3.729, 5.465], [10.584, 1.888, 1.148], [10.712, 7.154, 4.645], [9.056, 0.157, 3.284], [9.613, 2.873, 10.151], [4.768, 6.689, 6.969], [3.067, 5.551, 2.057], [6.218, 7.49, 4.952], [5.826, 9.782, 3.418], [2.467, 3.044, 0.175], [7.537, 0.164, 5.444], [4.104, 9.941, 8.089], [9.886, 10.346, 5.49], [8.837, 4.025, 5.536], [4.267, 3.526, 7.484], [8.948, 8.853, 10.326], [5.897, 1.337, 3.662], [9.457, 8.892, 2.996], [10.399, 8.305, 6.997], [9.927, 3.344, 3.272], [1.811, 3.961, 7.42], [7.459, 7.135, 8.989], [1.101, 3.258, 2.613], [0.084, 9.402, 11.02], [4.956, 0.52, 5.989], [3.351, 0.896, 3.906], [6.45, 2.684, 1.308], [9.203, 1.502, 8.01], [4.033, 3.007, 2.649], [10.747, 4.511, 1.038], [2.221, 9.394, 3.633], [5.638, 2.55, 9.636], [8.827, 10.366, 7.866], [8.113, 4.563, 1.224], [4.599, 10.319, 10.68], [7.077, 3.964, 3.615], [5.675, 5.297, 1.954], [6.648, 2.549, 5.846], [4.097, 8.76, 5.202], [0.33, 6.009, 6.825], [2.212, 9.533, 1.115], [7.573, 0.407, 9.668], [9.299, 10.566, 0.915], [9.819, 1.63, 5.268], [4.486, 5.599, 4.388], [4.903, 7.917, 9.504], [2.623, 2.011, 8.771], [9.566, 6.405, 2.37], [2.451, 9.025, 9.865], [0.131, 10.659, 7.656], [9.995, 11.291, 9.867], [10.527, 3.833, 7.935], [0.117, 10.497, 2.474], [9.324, 6.362, 11.028], [1.727, 0.129, 10.527], [0.457, 7.894, 2.374]], "P": [[8.794, 0.263, 8.847], [2.915, 2.87, 7.557]], "Si": [[10.371, 7.554, 3.118], [10.026, 3.177, 4.856], [3.424, 0.689, 5.467], [2.55, 9.217, 5.189], [9.06, 0.265, 4.901], [9.825, 10.367, 2.442], [7.261, 3.911, 5.195], [1.633, 9.926, 10.949], [4.069, 9.331, 9.564], [10.937, 3.172, 2.01], [6.031, 6.816, 9.839], [5.392, 6.16, 5.633], [4.444, 5.945, 2.778], [9.932, 9.986, 10.871], [9.433, 5.454, 1.062], [4.499, 1.47, 2.833], [10.244, 9.929, 7.022], [6.257, 1.12, 5.201], [0.307, 4.399, 6.914], [0.076, 7.418, 6.086], [1.225, 9.316, 2.392], [5.273, 8.462, 4.026], [6.745, 4.067, 2.01], [8.248, 7.41, 10.43], [9.226, 3.108, 8.638]], "Ti": [[5.927, 3.812, 8.601], [2.634, 3.752, 1.769]]}}, "structure_relaxed_by_dft": {"cubic_cell_side_angstrom": 11.33, "positions_angstrom": {"Ca": [[8.281, 1.834, 0.342], [4.054, 1.384, 10.815], [4.725, 9.749, 1.462], [2.126, 11.094, 8.194], [0.507, 2.125, 10.598], [5.664, 8.649, 7.14]], "O": [[4.392, 0.578, 1.531], [5.572, 5.293, 9.712], [4.608, 7.603, 2.78], [2.726, 1.924, 6.309], [2.523, 10.723, 5.881], [6.53, 5.073, 6.009], [7.792, 3.778, 8.326], [1.487, 8.246, 5.914], [6.812, 7.292, 11.259], [0.099, 3.721, 5.466], [10.588, 1.871, 1.143], [10.709, 7.174, 4.654], [9.057, 0.159, 3.282], [9.601, 2.877, 10.156], [4.777, 6.679, 6.986], [3.068, 5.558, 2.05], [6.21, 7.49, 4.956], [5.822, 9.795, 3.427], [2.459, 3.044, 0.17], [7.54, 0.153, 5.439], [4.108, 9.908, 8.074], [9.903, 10.349, 5.494], [8.85, 4.034, 5.533], [4.27, 3.54, 7.496], [8.937, 8.857, 10.312], [5.894, 1.342, 3.663], [9.459, 8.893, 2.98], [10.402, 8.312, 7.018], [9.935, 3.333, 3.269], [1.809, 3.948, 7.432], [7.442, 7.123, 8.989], [1.106, 3.251, 2.612], [0.077, 9.418, 11.021], [4.958, 0.524, 5.99], [3.354, 0.903, 3.903], [6.455, 2.682, 1.309], [9.197, 1.513, 8.012], [4.027, 3.007, 2.632], [10.747, 4.494, 1.028], [2.223, 9.416, 3.642], [5.638, 2.542, 9.644], [8.833, 10.382, 7.867], [8.115, 4.57, 1.224], [4.584, 10.319, 10.67], [7.083, 3.959, 3.616], [5.681, 5.301, 1.964], [6.663, 2.545, 5.844], [4.095, 8.757, 5.211], [0.336, 6.007, 6.823], [2.215, 9.546, 1.114], [7.571, 0.41, 9.659], [9.287, 10.566, 0.906], [9.82, 1.627, 5.274], [4.481, 5.596, 4.392], [4.884, 7.898, 9.526], [2.639, 2.005, 8.763], [9.591, 6.395, 2.37], [2.437, 9.034, 9.857], [0.133, 10.679, 7.67], [9.988, 11.306, 9.868], [10.528, 3.83, 7.933], [0.116, 10.507, 2.466], [9.325, 6.365, 11.03], [1.732, 0.14, 10.533], [0.468, 7.902, 2.376]], "P": [[8.795, 0.273, 8.844], [2.923, 2.875, 7.557]], "Si": [[10.38, 7.558, 3.12], [10.035, 3.173, 4.856], [3.426, 0.695, 5.465], [2.549, 9.225, 5.201], [9.066, 0.26, 4.9], [9.824, 10.373, 2.432], [7.273, 3.911, 5.197], [1.629, 9.934, 10.95], [4.059, 9.317, 9.559], [10.941, 3.158, 2.006], [6.021, 6.806, 9.857], [5.39, 6.158, 5.638], [4.444, 5.949, 2.782], [9.923, 9.99, 10.862], [9.441, 5.451, 1.059], [4.501, 1.47, 2.827], [10.253, 9.937, 7.031], [6.263, 1.115, 5.201], [0.311, 4.399, 6.914], [0.073, 7.424, 6.098], [1.233, 9.328, 2.397], [5.269, 8.472, 4.035], [6.753, 4.068, 2.015], [8.246, 7.408, 10.424], [9.221, 3.116, 8.639]], "Ti": [[5.925, 3.817, 8.619], [2.626, 3.761, 1.761]]}}, "run_times": ["melt and quench on the learned potential PET-MAD-S 1.6 (with VASP's single points, to correct its pressure), 6 runs (98 to 101 atoms): 3,796 to 10,063 s each on 4 vCPUs (AMD EPYC, Intel Xeon).", "r²SCAN+rVV10 relaxation in VASP, 6 runs (98 to 101 atoms): 311 to 2,233 s each on 16 vCPUs (AMD EPYC, Intel Xeon).", "r²SCAN response to a field in VASP, 4 runs (98 to 100 atoms): 939 to 2,693 s each on 16 vCPUs (AMD EPYC, Intel Xeon).", "r²SCAN response to a field in VASP (again, by damped steps, as the Born charges had missed their sum rule), 3 runs (98 to 100 atoms): 1,692 to 2,466 s each on 16 vCPUs (AMD EPYC, Intel Xeon).", "r²SCAN+rVV10 force constants in VASP, 4 runs (98 to 100 atoms): 541 to 4,553 s each on 16 vCPUs (AMD EPYC, Intel Xeon).", "r²SCAN+rVV10 elastic constants in VASP, 6 runs (98 to 101 atoms): 976 to 1,575 s each on 16 vCPUs (AMD EPYC, Intel Xeon).", "HSE06 levels in VASP, 4 runs (98 to 100 atoms): 145 to 193 s each on 16 vCPUs (AMD EPYC, Intel Xeon).", "r²SCAN optical spectrum in VASP, 4 runs (98 to 100 atoms): 462 to 857 s each on 16 vCPUs (AMD EPYC, Intel Xeon)."]}